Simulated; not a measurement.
{"formula": "PdCr6S8", "space_group": "R-3", "property": "magnetic ground state among collinear orders", "method": {"name": "r²SCAN", "program": "dft", "known_error": "On insulators without a U in our tests, it told rightly whether a magnet has a net moment or is an antiferromagnet in 124 of 135, missed measured ordered moments by 0.4 μB on average, and gave an order to 9 of 22 that really have none. Its competing phases and elements may have used any of our builds. Put on one zero, their energies agreed within 0.13 meV per atom in nine of ten, but about one magnetic run in fifty ended in another state."}, "notes": ["The moments are spins alone, and a site's is that within a sphere whose radius is about 0.4 of its atom's shortest bond.", "A label such as S1 counts that element's sites, in the structure's order."], "caution": "Some of these results are doubtful; see the notes after them.", "values": {"magnetic_order": "antiferromagnetic", "kind_of_order_is_decided_in_this_method": true, "net_moment_μB_per_formula_unit": 0.0, "site_moments_μB": {"Cr": [2.57, -2.57], "S1": [0.1, -0.1]}, "list_of_orders": [{"order": "the ground state's order (spins opposed in none of the Cr–Cr pairs at 2.95 Å, all at 2.99 Å, none at 4.28 Å and all at 4.32 Å)", "energy_meV_per_magnetic_atom": -150}, {"order": "spins opposed in 2/3 of the Cr–Cr pairs at 2.95 Å, 5/9 at 2.99 Å, 2/3 at 4.28 Å and 1/3 at 4.32 Å", "energy_meV_per_magnetic_atom": -108}, {"order": "spins opposed in 2/3 of the Cr–Cr pairs at 2.95 Å, 2/3 at 2.99 Å, 2/3 at 4.28 Å and 2/3 at 4.32 Å", "energy_meV_per_magnetic_atom": -93}, {"order": "spins opposed in none of the Cr–Cr pairs at 2.95 Å, 1/3 at 2.99 Å, all at 4.28 Å and all at 4.32 Å", "energy_meV_per_magnetic_atom": -83}, {"order": "parallel spins on Cr with Pd opposed", "energy_meV_per_magnetic_atom": 0}]}, "structure": {"cell": {"a": 9.531, "c": 10.254}, "sites": [["Pd", "3a", 0, 0, 0], ["Cr", "18f", 0.0167, 0.1865, 0.3801], ["S", "6c", 0, 0, 0.224], ["S", "18f", 0.0369, 0.4018, 0.2598]], "relaxed_in": "r²SCAN", "starting_structure": "a calculated one from the Alexandria database"}, "ground_state": {"method": "r²SCAN", "program": "dft", "energy_above_hull_meV_per_atom": 149}, "notes_on_the_results": {"notes": ["By their coarse meshes of k-points, the list's energies can be several meV off.", "Spins are parallel out to 2.95 Å, and opposed in all of the Cr–Cr pairs at 2.99 Å and in all at 4.20 Å. The spins form alternating (001) layers, 1.0 to 2.5 Å apart.", "This is the lowest state found from 32 collinear starts. The list's distances and energies, per Cr, are from rougher runs with fewer k-points, on one structure close to the final one. With the two compared states relaxed and with the full k-points, this state lies 117 meV per Cr below the state whose large Cr spins are parallel. The list leaves out further states, from −41 up.", "Calculated moments can open a gap as narrow as this crystal's in one that is really a metal, as r²SCAN's do in TaSe₂, though a real gap may also be wider."]}}